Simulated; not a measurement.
{"formula": "NaInSnCl4", "space_group": "P2_1/m", "property": "Mössbauer parameters", "of": {"nucleus": "119Sn"}, "method": {"name": "r²SCAN+rVV10", "program": "dft", "known_error": "In our tests its isomer shifts missed 27 measured ones by 0.12 mm/s on average, and its splittings were typically a quarter off, and too large for tin(II)."}, "notes": ["The parameters are for atoms at rest. Velocities are for the γ ray of 23.87 keV. The splitting has the sign of eQVzz, for the excited level's tabulated quadrupole moment Q of −132 mb (Stone, IAEA, INDC(NDS)-0833, 2021).", "The isomer shift is against CaSnO₃ or SnO₂, from the density at the nucleus by a straight line that is fitted to the measured shifts of 27 sites. How well it ranks similar crystals hasn't been tested.", "Spin–orbit coupling is left out, which can move the gradients at and beside In and Sn. In our tests it moved some heavy elements' by next to nothing, and Bi's in Bi₂Se₃ by over half.", "The remaining notes are on the crystal's structure and ground state.", "The gap of a halide in r²SCAN+rVV10 is typically 25 to 35% too narrow, by our tests."], "values": {"sites": {"Sn": {"isomer_shift_mm_per_s": 3.46, "quadrupole_splitting_mm_per_s": 1.77, "Vzz_1e21_V_per_m2": -20.8, "asymmetry": 0.42, "Vzz_axis": "at 44° to its shortest bond (to Cl)"}}}, "structure": {"cell": {"a": 8.191, "b": 6.779, "c": 8.036, "beta": 106.78}, "sites": [["Na", "2e", 0.1985, 0.25, 0.1907], ["In", "2e", 0.4995, 0.25, 0.7926], ["Sn", "2e", 0.0213, 0.25, 0.7047], ["Cl", "2e", 0.4913, 0.25, 0.1279], ["Cl", "2e", 0.883, 0.25, 0.967], ["Cl", "4f", 0.1957, 0.5018, 0.445]], "relaxed_in": "r²SCAN+rVV10", "starting_structure": "a calculated one from the Alexandria database"}, "ground_state": {"method": "r²SCAN+rVV10", "program": "dft", "energy_above_hull_meV_per_atom": 128, "magnetic_order": "none"}, "notes_on_the_results": {"notes": ["By Löwdin's projections, Sn's valence shell holds 1.79 s and 1.50 p electrons, of which the p orbital along the axis of Vzz holds 0.65 electrons, and the two across it 0.43 each on average. These counts move charge from anions to cations, so they compare only between sites with like neighbours, and to about 0.03 electron. In our tests such counts followed large changes of a gradient, but not always those of about 10%. In a few test crystals an s electron was worth about +3.6 mm/s of shift, and a p electron −0.4."]}, "run_times": {"this_property": ["r²SCAN+rVV10 single point with electric field gradients (14 atoms, 90 k-points): 10 s on 16 vCPUs (Intel Xeon).", "r²SCAN+rVV10 single point (14 atoms, 90 k-points): 19 s on 16 vCPUs (Intel Xeon).", "Together these used 7.7 vCPU-minutes."]}}